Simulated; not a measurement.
{"formula": "TmAs", "space_group": "Fm-3m", "property": "the band gap in LAK, TASK, mTASK or HLE17, semilocal stand-ins for a hybrid", "method": {"name": "a meta-GGA made for gaps, starting from the crystal as relaxed in r²SCAN", "program": "VASP 6.6.1", "settings": {"functional": "mTASK"}, "run_in": "mTASK", "in_general": "Each meta-GGA is self-consistent on the ground state's structure and magnetic order, without spin–orbit coupling. In our tests against measured gaps, mean errors for s–p semiconductors and wide-gap insulators were: TASK +0.1 and −0.5 eV, mTASK +0.4 and +0.5, LAK −0.2 and −2.4, HLE17 −0.3 and −1.7, and r²SCAN −0.6 and −2.5. All were low for oxides with empty d shells, and TASK averaged −0.7 in oxides and fluorides. VASP gives the levels, and our own scripts find the band edges. Any check in GPAW calls Libxc through a wrapper of our own for LAK and HLE17, and makes some of its PAW files afresh.", "caveats": ["Our PAW files hold the 4f electrons of Tm in the core, as those of a trivalent ion, so its 4f moments and levels are left out unless a method treats that shell by name."]}, "values": {"band_gap_in_mTASK_in_eV": 0, "excess_of_the_least_direct_gap_over_the_band_gap_in_mTASK_in_eV": null}, "structure": {"cell": {"a": 5.716}, "sites": [["Tm", "4a", 0, 0, 0], ["As", "4b", 0.5, 0.5, 0.5]], "relaxed_in": "r²SCAN", "starting_structure": "a measured one from the Crystallography Open Database"}, "notes_on_the_results": {"notes": ["Band gap in mTASK, by VASP, on the structure that r²SCAN gave: none, as the valence and conduction bands overlap, by at least 0.25 eV. The valence bands' top is at Γ, and the conduction bands' bottom at X.", "Band gap in r²SCAN itself, by our DFT code in the ground state: none, so it is a metal."]}, "run_times": {"this_calculation": ["VASP, mTASK ground state and band-edge search (2 atoms, 8×8×8 k-mesh): 58 s on 16 vCPUs (AMD EPYC)."]}}